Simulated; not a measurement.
{"series": "RhH(PF3)4* → RhH(PF3)3* + PF3* on MnP-type RhSi(011)", "what_changes": "the layer that covers the face", "about": "These values are gathered from the members' own records, and the series may have further members that aren't given here. A pair of members is compared in the methods that have both. The methods disagree on it if two put it in opposite orders, each by more than any stated margin, and it's otherwise too close to tell if one is within that margin. Signs are counted likewise. A percentage is null where the mean size is within the margin. Agreement between methods doesn't show that they're right.", "quantities": [{"quantity": "the top above the free molecule, in eV", "methods_and_checks": ["Plane-wave PAW DFT. rev-vdW-DF2 made the structures and vibrations, from starts that learned potentials proposed, and r²SCAN+rVV10, optB88-vdW and RPBE are single points on those structures. optB88-vdW is close kin to rev-vdW-DF2, so their agreement shows little. RPBE has no dispersion, so it binds large fragments too weakly, to the slab and to each other. A star marks what is adsorbed. Energies are electronic, with no zero-point energy unless they say so. PET-MAD ran with D3 dispersion. A covered cell keeps its whole layer, and no barrier to getting through that is counted. Against 15 barriers of small molecules on Ru, Rh, Ir and NiAl, derived from measurements (three are those of functionals that match molecular beams, one of them RPBE), the mean absolute error was 0.41 eV (46% of the mean size) in rev-vdW-DF2, 0.50 (55%) in r²SCAN+rVV10, 0.35 (39%) in optB88-vdW and 0.16 (18%) in RPBE. On average rev-vdW-DF2 put the 7 from the gas 0.56 eV (77%) too low, the 5 splittings on the surface 0.29 eV (31%) too low and the 3 recombinations 0.28 eV (22%) too high. In rev-vdW-DF2, 29 differences between them of over 0.2 eV (0.87 on average) were 58% off, and 86% had the right sign. So rev-vdW-DF2 missed our pass mark (0.2 eV and 25%, with differences under 50% off and 85% right in sign). RPBE met it. Trends between faces are barely tested. No measured case had a halogen, a precursor or a large ligand, or was on Mo or a silicide. That check is of clean faces. Among spectators only two values were checked, water's binding among O on Ru and CO's barrier to burning among O on Rh (with 0.44 of a layer, against the measured 0.5), and the mean absolute error was 0.18 eV (20% of the mean size) in rev-vdW-DF2, 0.33 (37%) in r²SCAN+rVV10, 0.18 (21%) in optB88-vdW and 0.27 (30%) in RPBE. These are too few for a pass."], "members": [{"member": "none", "rev-vdW-DF2": -0.13, "r²SCAN+rVV10": -0.36, "optB88-vdW": -0.38, "RPBE": 1.38}, {"member": "I*, 8 in the cell, or 5.1 a nm²", "note": "Its own record lists doubts. ", "rev-vdW-DF2": 0.66, "r²SCAN+rVV10": 0.46, "optB88-vdW": 0.27, "RPBE": 2.67}], "agreement": {"margin": 0.05, "all methods but RPBE": {"on_each_member's_sign": {"agree": 2, "disagree": 0}, "on_each_pair's_order": {"agree": 1, "disagree": 0}}, "all methods": {"on_each_member's_sign": {"agree": 1, "disagree": 1}, "on_each_pair's_order": {"agree": 1, "disagree": 0}}, "r²SCAN+rVV10 against rev-vdW-DF2": {"on_each_member's_sign": {"agree": 2, "disagree": 0}, "on_each_pair's_order": {"agree": 1, "disagree": 0}, "mean_difference": -0.215, "mean_absolute_difference_as_percent_of_the_mean_size": 54.4, "mean_absolute_difference_in_changes_between_members_as_percent_of_their_mean_size": 3.8}, "optB88-vdW against rev-vdW-DF2": {"on_each_member's_sign": {"agree": 2, "disagree": 0}, "on_each_pair's_order": {"agree": 1, "disagree": 0}, "mean_difference": -0.32, "mean_absolute_difference_as_percent_of_the_mean_size": 81.0, "mean_absolute_difference_in_changes_between_members_as_percent_of_their_mean_size": 17.7}, "RPBE against rev-vdW-DF2": {"on_each_member's_sign": {"agree": 1, "disagree": 1}, "on_each_pair's_order": {"agree": 1, "disagree": 0}, "mean_difference": 1.76, "mean_absolute_difference_as_percent_of_the_mean_size": 445.6, "mean_absolute_difference_in_changes_between_members_as_percent_of_their_mean_size": 63.3}}}]}